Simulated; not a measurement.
{"formula": "HfTaCo4", "space_group": "F-43m", "property": "electric field gradients and quadrupole couplings", "method": {"name": "r²SCAN", "program": "dft", "known_error": "In our tests on 74 crystals, none a known magnet or with a U, 83 quadrupole couplings lay typically 10% from the measured ones, but small ones can be far off, and in four salts with nearly degenerate d orbitals Fe's Mössbauer splittings were mostly 1.6 to 3 times too large."}, "notes": ["The gradients are for atoms at rest. Vzz is the tensor's principal value of largest size. A coupling is the size of eQVzz/h, for the isotope's tabulated quadrupole moment Q (Stone, IAEA, INDC(NDS)-0833, 2021).", "Spin–orbit coupling is left out, which can move the gradients at and beside Hf and Ta. In our tests it moved some heavy elements' by next to nothing, and Bi's in Bi₂Se₃ by over half.", "The gradients are those of the magnetic state, whose order, uneven filling of the orbitals or slight distortion can give a site a gradient or an asymmetry that the structure's symmetry forbids. Where it makes a site's atoms differ, the largest is given. An NQR line leaves out the hyperfine field of that order, which would split it.", "The remaining notes are on the crystal's structure and ground state.", "r²SCAN puts the magnetic metals Cr, Fe and Co too low in energy beside many of their compounds, so one that has been made can seem unstable, most of all where that element is among its competing phases.", "r²SCAN can give a metal moments that are too large, or that the real one lacks, and can choose the wrong order."], "values": {"sites": {"Hf": {"Vzz_1e21_V_per_m2": 0.0}, "Ta": {"Vzz_1e21_V_per_m2": 0.0}, "Co": {"Vzz_1e21_V_per_m2": -3.88, "asymmetry": 0.0, "Vzz_axis": "along ⟨111⟩", "isotope": "59Co", "quadrupole_coupling_size_MHz": 39.4, "highest_NQR_line_MHz": 8.45}}}, "structure": {"cell": {"a": 6.816}, "sites": [["Hf", "4a", 0, 0, 0], ["Ta", "4c", 0.25, 0.25, 0.25], ["Co", "16e", 0.6248, 0.6248, 0.6248]], "relaxed_in": "r²SCAN", "starting_structure": "a calculated one from the Alexandria database"}, "ground_state": {"method": "r²SCAN", "program": "dft", "energy_above_hull_meV_per_atom": 78, "magnetic_order": "ferromagnetic"}, "notes_on_the_results": {"notes": ["Among the atoms of Co, Vzz lies along 4 different directions.", "By Löwdin's projections, Co's d orbitals hold 7.76 electrons, and dxy + dx²−y² − (dxz + dyz)/2 − dz² is −0.02, with z along the axis of Vzz. These counts move charge from anions to cations, so they compare only between sites with like neighbours, and to about 0.03 electron. A positive imbalance makes Vzz more positive, but uneven p orbitals, which aren't counted, often outweigh it."]}, "run_times": {"this_property": ["r²SCAN single point with electric field gradients (6 atoms, 17×17×17 k-mesh, spin-polarised): 59 s on 16 vCPUs (AMD EPYC).", "r²SCAN single point with electric field gradients (6 atoms, 13×13×13 k-mesh, spin-polarised): 3.5 min on 4 vCPUs (AMD EPYC).", "r²SCAN single point (6 atoms, 10×10×10 k-mesh, spin-polarised): 84 s on 4 vCPUs (AMD EPYC).", "Together these used 35 vCPU-minutes."]}}